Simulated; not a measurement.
{"step": "Ti(C2H4)CpCl2* → TiCpCl2* + C2H4*", "abbreviations": {"Cp": "cyclopentadienyl, C5H5"}, "face": "γ-TiAl(110)", "about": "Part of a network of reactions for the thermal atomic layer deposition of TiAl on itself. The slab was cut from the crystal at rev-vdW-DF2's lattice (a = 2.808, c = 4.064 Å), and is 8.4 Å thick, with its lowest 57% of atoms held and Al outermost. Its indices are those of the usual four-atom cell, whose a is √2 times that one. In rev-vdW-DF2 it had the lowest surface energy, by only 1 to 3%, of 8 endings of 5 low-index faces that aren't polar, each in its smallest cell, at chemical potentials midway between those of the film's equilibria with its two neighbouring solids. In rev-vdW-DF2's tests of this slab with Cl, CO and an adatom, a finer k-mesh than the energies' moved an energy of adsorption by up to 0.02 eV (1.3%), a wider cell (where the site was the same) by 0.02 eV (1.4%), and more held layers by 0.09 eV (6.0%), where the percentages are of those energies' mean size. The film is taken to be this form of the crystal, though it may grow in another, or be amorphous. The clean slab has no moment in rev-vdW-DF2, but r²SCAN+rVV10 has a magnetic state that is 5 meV an atom lower, which isn't used.", "method": "Plane-wave PAW DFT in our DFT code. rev-vdW-DF2 made the structures and vibrations, from starts that learned potentials proposed, and r²SCAN+rVV10, optB88-vdW and RPBE are single points on those structures. optB88-vdW is close kin to rev-vdW-DF2, so their agreement shows little, and RPBE has no dispersion, so it binds large fragments too weakly. A star marks what is adsorbed. Each fragment is alone in its cell on a clean face, where a film that grows is crowded and rough. Energies are electronic, with no zero-point energy unless they say so. The slab is Al64Ti48, with its lowest 64 atoms held, in a cell of 1.83 nm² by 27.5 Å, with a dipole correction. Its k-mesh is 2×2 shifted for structures and 2×2 shifted for energies, which are extrapolated from a Gaussian smearing of 0.2 eV. Each energy had a search for lower electronic states. rev-vdW-DF2's also tested for a magnet, and the other methods have spin only where it found one. Wavenumbers are with the slab held still, so by the reduced mass the stretch of a bond to one of its atoms is too low, by up to about half where that atom is much the lighter. Reactants and products are each at their lowest found, and apart, from runs that aren't among those timed here. Atoms count as bonded within 1.22 times the sum of their covalent radii plus 0.1 Å, and hollows of different stacking aren't told apart.", "search": "The learned potential PET-MAD began 32 scans, and refined the lowest, which it also tried at 24 other places. Another learned potential climbed from 32 copies of the lowest tops. DFT tried 4 of the lowest paths, and a lower one may exist. Moves between sites and conformers are taken to be faster than the step. One calculator jumped between all these structures, which is the likely cause of any warning on its trajectory's energy.", "known_errors": ["Against 15 barriers of small molecules on Ru, Rh, Ir and NiAl, derived from measurements (three are those of functionals that match molecular beams, one of them RPBE), the mean absolute error was 0.41 eV (46% of the mean size) in rev-vdW-DF2, 0.50 (55%) in r²SCAN+rVV10, 0.35 (39%) in optB88-vdW and 0.16 (18%) in RPBE. On average rev-vdW-DF2 put the 7 from the gas 0.56 eV (77%) too low, the 5 splittings on the surface 0.29 eV (31%) too low and the 3 recombinations 0.28 eV (22%) too high. In rev-vdW-DF2, 29 differences between them of over 0.2 eV (0.87 on average) were 58% off, and 86% had the right sign. So rev-vdW-DF2 missed our pass mark (0.2 eV and 25%, with differences under 50% off and 85% right in sign). RPBE met it. Trends between faces are barely tested. No measured case had a halogen, a precursor or a large ligand, or was on Mo or a silicide.", "In all 26 whole reactions that were checked against tabulated enthalpies (of metal halides, carbonyls and RuO₄), all four methods put the way from the gaseous precursor to the film too far uphill, by a mean 1.6 to 1.9 eV a molecule (47% to 57% of the mean size). Their spread doesn't show this error, and how it's shared among the steps is unknown.", "A random 162 steps were searched again on PET-MAD alone, about three times as hard and from another seed. In rev-vdW-DF2 its top was over 0.1 eV lower (about 14% of a typical barrier) in 24, and that much higher in 11. Only 10 of the lower ones were converged saddles that lead to the products, and those were at most 0.5 eV lower.", "As a test of the program alone, VASP made r²SCAN+rVV10 single points on the same structures for 1099 steps of smaller fragments without spin. Its barriers differed from our DFT code's by a mean 0.004 eV (0.6% of their mean size), and by at most 0.03."], "outcome": "The top is a saddle that was converged on DFT's forces, with a negative curvature along its mode. DFT relaxations from its two sides gave the structures before and after it. Those could stop at 0.05 eV/Å, so either may be a shelf and no true minimum.", "top_above_the_reactants_eV": {"rev-vdW-DF2": 0.43, "r²SCAN+rVV10": 0.49, "optB88-vdW": 0.4, "RPBE": 0.23, "range": "0.26 eV, 67% of their mean size (0.09 eV without RPBE)"}, "reaction_energy_eV": {"rev-vdW-DF2": -0.54, "r²SCAN+rVV10": -0.57, "optB88-vdW": -0.44, "RPBE": -0.44, "range": "0.13 eV, 26% of their mean size (0.13 eV without RPBE)", "signs": "agree"}, "rates": {"about": "By transition-state theory, at kT/h over the highest in free energy of the top and the two sides, with no tunnelling, diffusion or count of equivalent paths. Where two fragments meet, a constant is per site, and is to be multiplied by both coverages. The adsorbate's atoms vibrate harmonically on a rigid slab, with imaginary modes and those under 50 cm⁻¹ raised to that, which understates the entropy of what is loosely bound.", "°C": [200, 300, 400], "forward": {"rev-vdW-DF2_zero_point_change_to_the_top_eV": 0.05, "rev-vdW-DF2_prefactor_over_the_top_at_300_°C_per_s": "2.3e+13", "log10_rate_constant_per_s": {"rev-vdW-DF2": [8.2, 9.1, 9.8], "r²SCAN+rVV10": [7.6, 8.6, 9.3], "optB88-vdW": [8.6, 9.4, 10.0], "RPBE": [10.4, 10.9, 11.3], "range": [2.8, 2.3, 2.0], "range_without_RPBE": [1.0, 0.8, 0.7]}}, "backward": {"rev-vdW-DF2_zero_point_change_to_the_top_eV": 0.06, "rev-vdW-DF2_prefactor_over_the_top_at_300_°C_per_s": "6.5e+13", "log10_rate_constant_per_s": {"rev-vdW-DF2": [2.8, 4.8, 6.1], "r²SCAN+rVV10": [1.8, 4.0, 5.5], "optB88-vdW": [4.2, 5.9, 7.2], "RPBE": [6.0, 7.4, 8.4], "range": [4.2, 3.4, 2.9], "range_without_RPBE": [2.4, 1.9, 1.7]}}}, "in_rev-vdW-DF2": {"apart": {"Ti(C2H4)CpCl2*": "Ti to 4 Al and 1 Ti; C to 1 Al (×3); Cl to 1 Al (×2)", "TiCpCl2*": "Ti to 4 Al and 1 Ti; Cl to 1 Al (×2)", "C2H4*": "C to 1 Al and 1 Ti; C to 1 Al and 2 Ti; H to 1 Ti"}, "along_the_path": {"before": {"eV_against_the_top_on_the_structures_mesh": -0.34, "parting_Ti1–C5_Å": 2.1, "bonded": "Ti to 1 Al; C to 1 Al; Cl to 1 Al (×2)"}, "top": {"eV_against_the_top_on_the_structures_mesh": 0.0, "parting_Ti1–C5_Å": 2.91, "bonded": "Ti to 2 Al; Cl to 1 Al (×2)"}, "after": {"eV_against_the_top_on_the_structures_mesh": -0.99, "parting_Ti1–C5_Å": 5.11, "bonded": "Ti to 4 Al and 1 Ti; Cl to 1 Al (×2)"}}, "at_the_top": {"bonds_to_the_slab_Å": {"Ti1–Al(s)": [2.92, 3.26], "Cl18–Al(s)": [2.29], "Cl19–Al(s)": [2.32]}, "own_bonds_Å": {"C2–C5": 1.35, "Ti1–C8": 2.45, "Ti1–C10": 2.39, "C8–C10": 1.42, "Ti1–C12": 2.34, "C10–C12": 1.42, "Ti1–C14": 2.38, "C12–C14": 1.44, "Ti1–C16": 2.45, "C8–C16": 1.41, "C14–C16": 1.42, "Ti1–Cl18": 2.57, "Ti1–Cl19": 2.52}, "bader_charge_e": -0.79, "bader_charges_e": {"Ti1": 1.38, "C2": -0.1, "C5": -0.1, "C8": -0.12, "C10": -0.11, "C12": -0.17, "C14": -0.27, "C16": -0.1, "Cl18": -0.83, "Cl19": -0.81}, "work_function_eV": {"clean": 4.27, "with_it": 3.83}, "largest_move_of_a_slab_atom_Å": 0.15, "wavenumbers_cm-1": "73i 36 39 48 75 86 101 140 154 164 172 176 196 203 209 240 257 273 297 325 362 576 586 783 796 811 825 833 845 891 910 913 916 988 989 1013 1052 1058 1121 1208 1244 1311 1353 1370 1409 1422 1428 1571 3024 3037 3055 3114 3116 3144 3151 3157 3165", "structure_Å": "Ti1 0.00 0.00 2.20; C2 -0.80 2.92 3.07; H3 0.01 3.55 2.68; H4 -1.79 3.05 2.63; C5 -0.60 2.10 4.12; H6 -1.44 1.58 4.58; H7 0.37 2.04 4.62; C8 -0.12 -0.94 4.45; H9 -0.59 -0.41 5.28; C10 1.24 -0.84 4.06; H11 1.99 -0.21 4.53; C12 1.45 -1.68 2.94; H13 2.38 -1.81 2.40; C14 0.20 -2.33 2.65; H15 0.06 -3.22 2.04; C16 -0.75 -1.86 3.60; H17 -1.80 -2.16 3.63; Cl18 2.08 1.49 2.42; Cl19 -2.51 0.18 2.38; Al(s) -0.29 -1.97 0.07; Al(s) 2.14 1.36 0.14; Al(s) -2.55 -0.33 0.11"}}, "notes": ["Whatever has over nine atoms other than H is in a wider cell than the rest. Each energy is taken against its own cell's clean slab."], "doubts": ["Some of these results are doubtful; see the notes after them."], "notes_on_the_results": {"doubts": ["TiCpCl2* has a moment, but r²SCAN+rVV10 would make the whole slab a magnet. So that method ran without spin, and its energy includes rev-vdW-DF2's change with spin, of -0.02 eV.", "TiCpCl2* has a moment in RPBE that differs from rev-vdW-DF2's by over 2 μB, so that energy may include the slab's own magnetism."]}, "run_times": ["a search for a fragment's poses with the learned potential PET-MAD (131 atoms): 1,283 s on 16 vCPUs (AMD EPYC).", "a search for a step's saddles with the learned potential PET-MAD (131 atoms): 2,587 s on 16 vCPUs (AMD EPYC).", "rev-vdW-DF2 search for a saddle and its ends in our DFT code, with the learned potential PET-MAD choosing the steps, 2 runs (131 atoms): 1,901 to 3,394 s each on 16 vCPUs (AMD EPYC, Intel Xeon).", "rev-vdW-DF2 relaxation of a slab in our DFT code (112 atoms): 58 s on 16 vCPUs (AMD EPYC).", "rev-vdW-DF2 single point on a slab in our DFT code, with a search for lower electronic states, 3 runs (112 to 131 atoms): 32 to 1,220 s each on 16 vCPUs (AMD EPYC, Intel Xeon).", "r²SCAN+rVV10 single point on a slab in our DFT code, with a search for lower electronic states, 2 runs (112 to 131 atoms): 96 to 149 s each on 16 vCPUs (AMD EPYC).", "optB88-vdW single point on a slab in our DFT code, with a search for lower electronic states, 2 runs (112 to 131 atoms): 53 to 64 s each on 16 vCPUs (AMD EPYC).", "RPBE single point on a slab in our DFT code, with a search for lower electronic states, 2 runs (112 to 131 atoms): 35 to 46 s each on 16 vCPUs (AMD EPYC).", "searches for saddles and their ends with a learned potential, and not DFT (131 atoms): 25 s on one shared H100.", "rev-vdW-DF2 force constants of an adsorbate by finite differences in our DFT code, 4 runs (131 atoms): 780 to 3,602 s each on 16 vCPUs (AMD EPYC, Intel Xeon)."]}